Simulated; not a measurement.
{"formula": "Ca2Ir4Ga3Al", "space_group": "P-4m2", "property": "relaxed structure and formation energy", "method": {"name": "r²SCAN", "program": "our DFT code", "known_error": "On alloys and other crystals with few anions or none in our tests, it missed measured formation enthalpies by 0.05 eV per atom and volumes by 1.5% on average. Its competing phases and elements may have used any of our builds. Put on one zero, their energies agreed within 0.13 meV per atom in nine of ten, but about one magnetic run in fifty ended in another state."}, "notes": ["A learned potential took the relaxation's first steps, and DFT finished it. No distortion of lower symmetry was looked for, except any that an order of spins or orbitals brings, so the crystal may be unstable against one.", "The values with spin–orbit coupling rest on a further run, with no atom moved. All the others leave it out. In our tests on six compounds, our DFT code and VASP differed by 0.01 eV per atom on average in the coupling's effect on the formation energy.", "The hull is built from a list of measured and predicted phases of these elements, in the same method. Most of those were relaxed by a learned potential and then loosely by DFT, which in a few left the potential's cell as it was.", "In our tests the cohesive energies of 22 transition metals missed by 0.4 eV per atom on average, and a compound carries its elements' errors in proportion.", "The states at the Fermi level are averaged over about 0.1 eV.", "A label such as Ir1 counts that element's sites, in the structure's order.", "The formation energy is relative to fcc Ca, fcc Ir, α-Ga and fcc Al.", "Our list of phases has no other structure of this formula, so none was compared."], "values": {"formation_energy_eV_per_atom": -0.704, "energy_above_hull_meV_per_atom": 35, "cohesive_energy_eV_per_atom": 5.18, "band_gap_eV": 0.0, "states_at_fermi_level_per_eV_per_atom": 0.33, "unenhanced_sommerfeld_coefficient_mJ_per_K2_per_mol_of_atoms": 0.77, "density_g_per_cm3": 9.95, "volume_Å3_per_atom": 18.11, "magnetic_order": "none", "formation_energy_with_spin_orbit_eV_per_atom": -0.682, "band_gap_with_spin_orbit_eV": 0.0, "states_at_fermi_level_with_spin_orbit_per_eV_per_atom": 0.34, "dimensions_of_bonding": 3, "is_polar": false, "nearest_neighbours_Å": {"Ir–Ga": 2.48, "Ir–Al": 2.49, "Ca–Ga": 3.18}, "neighbours": {"Ca": "6 Ga (4 at 3.18 and 2 at 3.41 Å), 8 Ir (4 at 3.21 and 4 at 3.27 Å) and 2 Al at 3.41 Å", "Ir1 and Ir2": "4 Ga at 2.48 Å, 4 Ir at 2.98 Å and 4 Ca at 3.21 Å [distorted cuboctahedron]", "Ir3": "3 Ga (1 at 2.48 and 2 at 2.49 Å), 2 Al at 2.49 Å and 4 Ca at 3.27 Å", "Ga1": "4 Ir at 2.49 Å, 4 Al at 2.98 Å and 4 Ca at 3.41 Å", "Ga2": "5 Ir at 2.48 Å and 4 Ca at 3.18 Å", "Al": "4 Ir at 2.49 Å, 4 Ga at 2.98 Å and 4 Ca at 3.41 Å"}, "shortest_distances_of_other_pairs_Å": {"Ga–Ga": 3.96}, "lowest_mixture_of_other_formulas": [{"formula": "CaIr2Ga2", "space_group": "P4/nmm", "share_of_atoms": 0.5, "formation_energy_eV_per_atom": -0.661, "structure_is_from": "OQMD"}, {"formula": "CaIrGa", "space_group": "Pnma", "share_of_atoms": 0.3, "formation_energy_eV_per_atom": -0.673, "structure_is_from": "OQMD"}, {"formula": "IrAl", "space_group": "Pm-3m", "share_of_atoms": 0.2, "formation_energy_eV_per_atom": -1.037, "structure_is_from": "the Materials Project"}], "energy_above_that_mixture_meV_per_atom": 35}, "structure": {"cell": {"a": 4.214, "c": 10.201}, "sites": [["Ca", "2g", 0, 0.5, 0.2374], ["Ir", "1a", 0, 0, 0], ["Ir", "1b", 0.5, 0.5, 0], ["Ir", "2g", 0, 0.5, 0.6294], ["Ga", "1c", 0.5, 0.5, 0.5], ["Ga", "2g", 0, 0.5, 0.8723], ["Al", "1d", 0, 0, 0.5]], "relaxed_in": "r²SCAN", "before_relaxation": {"source": "a calculated one from the Alexandria database", "space_group": "P-4m2", "cell": {"a": 4.24, "c": 10.345}, "sites": [["Ca", "2g", 0, 0.5, 0.2369], ["Ir", "1a", 0, 0, 0], ["Ir", "1b", 0.5, 0.5, 0], ["Ir", "2g", 0, 0.5, 0.6301], ["Ga", "1c", 0.5, 0.5, 0.5], ["Ga", "2g", 0, 0.5, 0.8715], ["Al", "1d", 0, 0, 0.5]]}}, "notes_on_the_results": {"notes": ["No lower state came from starting with parallel spins."]}, "run_times": {"relaxation_and_ground_state": ["The learned potential PET-MAD, first guess at the structure, which DFT may not use (10 atoms): 12 s on 4 vCPUs (AMD EPYC).", "Our DFT code, r²SCAN single point, 5 runs (10 atoms): from 11 s (196 k-points, light settings) to 27 s (486 k-points) on 4 vCPUs (AMD EPYC), summing to 94 s.", "Our DFT code, r²SCAN relaxation (10 atoms, 200 k-points, 5 steps): 22 s on 4 vCPUs (AMD EPYC).", "Our DFT code, r²SCAN single point with band energies (10 atoms, 256 k-points, bands at 126 k-points): 14 s on 16 vCPUs (AMD EPYC).", "Our DFT code, r²SCAN single point with density of states (10 atoms, 147 k-points, 1,176-point k-mesh for the density of states): 26 s on 4 vCPUs (AMD EPYC).", "Our DFT code, r²SCAN+SOC single point with density of states (10 atoms, 147 k-points, 1,176-point k-mesh for the density of states): 33 s on 16 vCPUs (AMD EPYC).", "Together these used 23 vCPU-minutes."]}}